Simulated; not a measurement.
{"formula": "C3H8N4O2", "space_group": "P2_1/c", "property": "band gap under pressure", "method": {"name": "r²SCAN+rVV10, from cells of slightly less and more volume with the shape and atoms relaxed, at 0 K", "program": "dft", "known_error": "In our tests of r²SCAN on nine mostly stiff crystals without moments, the gap's dE/d ln V was on average 1.0 eV from the measured one and its dE/dP 7 meV per GPa, though a soft crystal's error per GPa can be many times that."}, "notes": ["Its molecules, chains or layers are only weakly bound to one another, so the modulus, and any slope per GPa, is rough.", "The remaining notes are on the crystal's structure and ground state.", "In a crystal of molecules, the gap in r²SCAN+rVV10 was typically 35 to 45% narrower than by G₀W₀ in our tests."], "caution": "The crystal's structure or ground state is in some doubt; see the notes after the results.", "structure": {"cell": {"a": 4.004, "b": 15.74, "c": 9.497, "beta": 108.57}, "sites": [["C", "4e", 0.1683, 0.0988, 0.399], ["C", "4e", 0.2491, 0.0716, 0.2596], ["C", "4e", 0.2129, 0.6241, 0.4625], ["H", "4e", 0.1006, 0.2224, 0.1526], ["H", "4e", 0.0327, 0.1599, 0.3826], ["H", "4e", 0.0037, 0.0518, 0.4295], ["H", "4e", 0.1904, 0.5046, 0.3886], ["H", "4e", 0.2233, 0.7462, 0.5163], ["H", "4e", 0.3836, 0.0104, 0.2767], ["H", "4e", 0.4248, 0.1173, 0.2329], ["H", "4e", 0.4125, 0.1057, 0.4917], ["O", "4e", 0.0593, 0.121, 0.7243], ["O", "4e", 0.426, 0.225, 0.8067], ["N", "4e", 0.0618, 0.5617, 0.3697], ["N", "4e", 0.088, 0.7027, 0.4421], ["N", "4e", 0.327, 0.1499, 0.8178], ["N", "4e", 0.4973, 0.0972, 0.9251]], "relaxed_in": "r²SCAN+rVV10", "starting_structure": "a measured one from the Crystallography Open Database"}, "values": {"gap_slope_with_pressure_meV_per_GPa": -81.0, "gap_slope_with_log_volume_eV": 1.12, "least_direct_gap_slope_with_log_volume_eV": 1.08, "hydrostatic_bulk_modulus_GPa": 13.8}, "ground_state": {"method": "r²SCAN+rVV10", "program": "dft", "energy_above_hull_meV_per_atom": 324, "band_gap_eV": 3.46, "magnetic_order": "none"}, "notes_on_the_results": {"notes": ["With 2% less and more volume (steps of 0.02 in ln V), and the shape and atoms relaxed, the pressure changes by +0.30 and −0.25 GPa, which is a bulk modulus of 13.8 GPa. Each 1% of volume changes a by 0.67%, b by 0.24% and c by 0.15%, and the angles too.", "The r²SCAN+rVV10 gap changes by −22 meV when squeezed and by +23 meV when stretched, so dE/d ln V is 1.12 eV and dE/dP is −81.0 meV per GPa.", "The least direct gap changes by −21 meV when squeezed and by +22 meV when stretched, so its dE/d ln V is 1.08 eV and its dE/dP is −78.0 meV per GPa.", "The remaining notes are on the crystal's structure and ground state.", "Its volume ends 8% smaller and its cell's a ends 7% shorter than in the measured structure from which it began. The calculation leaves out thermal and zero-point expansion."]}, "run_times": {"this_property": ["r²SCAN+rVV10 relaxation in a fixed cell, 9 runs (68 atoms, 72 k-points): from 13 s (2 steps) to 2.0 min (10 steps) on 16 vCPUs, summing to 9.9 min.", "r²SCAN+rVV10 single point with band energies, 3 runs (68 atoms, 16 k-points, bands at 60 k-points): 13 to 24 s each on 16 vCPUs, summing to 61 s.", "Together these used 2.9 vCPU-hours."]}}